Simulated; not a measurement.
{"formula": "Ta3N5", "space_group": "Cmcm", "property": "point defect", "of": {"defect": "In on Ta's site", "site": ["Ta", "8f", 0, 0.1334, 0.56]}, "method": {"name": "DD-RSH-CAM supercell at one k-point, with the atoms relaxed from where r²SCAN left them after a search in PBEsol, and corrected for its size, with r²SCAN's changes of energy in a larger supercell of 160 atoms", "program": "VASP 6.6.1, with our DFT code for the band gap and the permittivities, and pydefect 0.10.1 for the correction", "known_error": "This sort of defect wasn't checked systematically, but donors' levels deeper than 0.1 eV were 0.4 eV from measured ones on average, and anion vacancies' 0.2 eV; those tests had no larger supercell and no relaxation in the hybrid. This method failed a later check on impurities of many sorts, though it would have passed without the cases in Ge. It missed 6 of 24 measured levels, and we allowed at most a fifth. With each missed one put at a band edge, it was off by 19% of the gap on average, and a guess of mid-gap by 28%. That leaves out 82 more, which it hadn't settled or hadn't been run for. Of the 17 in hosts other than Ge it missed 3, and was off by 14%, against that guess's 25%."}, "notes": ["This In has no valence electron left to give once the defect's charge is −2, so at +4 the further holes are on the host's atoms. Only the nearest neighbours are listed, so longer bonds may be left out. An element's sites are numbered in the order in which the structure lists them.", "The remaining notes are on the crystal's structure and ground state.", "The gap in r²SCAN is typically 20 to 30% too narrow, by our tests."], "caution": "Some of these results are doubtful; see the notes after them.", "values": {"host_band_gap_eV": 2.35, "stable_charges": null, "transition_levels": [{"charges": "+4/-2", "above_valence_band_eV": null, "below_conduction_band_eV": null}]}, "structure": {"cell": {"a": 3.873, "b": 10.26, "c": 10.296}, "sites": [["Ta", "4c", 0, 0.1968, 0.25], ["Ta", "8f", 0, 0.1334, 0.56], ["N", "4c", 0, 0.7631, 0.25], ["N", "8f", 0, 0.047, 0.1188], ["N", "8f", 0, 0.3079, 0.0741]], "relaxed_in": "r²SCAN", "starting_structure": "a measured one from the Crystallography Open Database"}, "ground_state": {"method": "r²SCAN", "program": "our DFT code", "energy_above_hull_meV_per_atom": 0, "magnetic_order": "none"}, "notes_on_the_results": {"notes": ["Charges from +4 to −2 were calculated, in a supercell of 80 atoms whose images lie 10.3 Å apart. There, at one mean-value k-point, away from Γ, VASP relaxed 96 defect structures with PBEsol, and then, with r²SCAN, the best at each charge that the defect held. A relaxation stops, often at its first step in the second functional, once it is predicted to gain under 4 meV more in the first or 8 meV in the second, and that gain is counted. One that runs out of steps may have up to 50 meV left. The size correction (after Kumagai and Oba) uses a static permittivity of 33 to 56 by axis. Each of two sites of Ta had its own search through the charges. The numbers here are for the site Ta2, on which the defect costs least in r²SCAN, to within 0.05 eV, at a charge of +4.", "VASP then relaxed the perfect cell and eight of the defect's structures in DD-RSH-CAM, on the same lattice. The perfect cell's atoms moved by up to 0.01 Å, which gained 0.04 eV, and the defect's structures were given the same moves beforehand. The valence-band top is the perfect cell's highest level, moved by r²SCAN's step from its k-point to the true top. The gap of 2.35 eV is DD-RSH-CAM's by our DFT code on r²SCAN's structure, plus the 0.01 eV by which relaxing widened it at the cell's k-point. These values leave out spin–orbit coupling, which hardly changes the ground state's gap. DD-RSH-CAM's share of exact exchange falls from 100% at short range to 11% at long range, which is the inverse of the crystal's electronic permittivity, and is half way between at 0.3 Å. Where a band edge is made of d levels whose shell isn't full, DD-RSH-CAM's gap can be far too wide: by 1 to 3 eV in the monoxides from MnO to NiO (Liu et al., 2020, J. Phys.: Condens. Matter 32, 015502). In our tests it is 0.7 eV too wide in TiO₂, whose shell is empty, and in LiCoO₂, whose cobalt has no moment, it is 6.5 eV where HSE06 gives 4.2.", "With r²SCAN, VASP also relaxed the states that are stable or nearly so in a larger supercell, of 160 atoms whose images lie 12.9 Å apart, and corrected them likewise. That changed their energies by +0.14 eV at +4, +0.10 eV at +3, +0.05 eV at +2, 0.00 eV at +1, +0.06 eV at 0, +0.05 eV at −1 and +0.06 eV at −2. DD-RSH-CAM wasn't run in that cell, and its energies at those charges are given the same changes.", "As the Fermi level rises through the gap, the defect's charge seems to go from +4 to −2. (+4/−2) isn't settled: at a charge of 0, a further hole may well be held like the one before it, but this method can't show by how much. The charge of +4 may not be stable at all, since the state at a charge of 0 may lie lower.", "Counting from the valence-band top, the study from r²SCAN's energies, in HSE06's gap of 2.2 eV, has (+4/−2) unsettled at 0.82 eV. Not all of that study's levels are settled.", "At a charge of −2, it has 6 N at 2.08 to 2.45 Å, where Ta had 6 N at 1.94 to 2.26 Å. At a charge of +4, it has 4 N at 2.04 to 2.19 Å, where Ta had 6 N at 1.94 to 2.26 Å (of which 2 N are now 2.55 to 2.62 Å away), and one N atom has moved 1.7 Å off its site, and two N have formed a bond of 1.12 Å.", "The defect's own relaxation in DD-RSH-CAM gained 0.10 eV at +4, 0.06 eV at +3, 0.12 eV at +2, 0.03 eV at +1, 0.06 eV at 0, 0.05 eV at −1 and 0.03 eV at −2.", "The following capture's numbers are only for information, and aren't settled, since one of its two states isn't counted as stable. At a charge of +3 the defect can capture a hole from the valence-band top, which frees 1.21 eV. The atoms then move, by 2.5 amu^½ Å in mass-weighted distance, and give 0.81 eV to phonons, so the emission peaks at 0.41 eV. Of that relaxation, 0.13 eV is the correction for the cell's size, mostly for the ions' polarisation beyond it. The motion and its forces are only those within the cell. By the forces that set off that motion, the phonons' mean energy is 129 meV, and so the Huang–Rhys factor is 6.2. That makes the band 0.76 eV wide at half its height in the cold, and 0.76 eV at 300 K. The two states' parabolas cross 0.05 eV up, which is the classical barrier to capture without light. Any error in DD-RSH-CAM's gap passes into these energies. This capture is at the level (+4/+3), 1.21 eV above the valence-band top and 1.14 eV below the conduction-band bottom. That isn't among the levels above, since the state at a charge of +3 misses being stable by 0.22 eV where it comes nearest. In that state, with one unpaired electron and 68% of the atoms' spin on two N, it has 6 N at 2.07 to 2.46 Å, where Ta had 6 N at 1.94 to 2.26 Å, and one N atom has moved 1.6 Å off its site, and two N have formed a bond of 1.17 Å.", "The levels on the other site are only for information, and are from r²SCAN's energies in the first supercell, counted from HSE06's valence-band top. On Ta1 it costs 0.27 eV less in mid-gap, and has (+4/−2) at 0.67 eV.", "These further numbers aren't settled. By DD-RSH-CAM's own states, at +4, +3, +2, +1, 0, −1 and −2, (0/−1) lies 0.47 eV inside the valence band, and (+4/−2) lies 0.99 eV above the valence-band top.", "No functional gave this defect settled charges or levels, so there are none to compare.", "Across a series of dopants on Ta's site in this crystal, r²SCAN and HSE06 agree on the trend of the levels that both give as values. Among 7 dopants, 10 pairs of those levels have the same charges and lie at least 5% of the gap apart in some functional, and both put 10 of these pairs in the same order. That leaves out any level that one of them doesn't settle, on which they may agree less. On whether a dopant can turn positive, negative, both or neither anywhere in the gap, they agree for 10 of the 10 whose stable charges both give. DD-RSH-CAM has too few of those levels to be compared."]}, "run_times": {"this_property": ["Our DFT code, r²SCAN DFPT permittivity and Born charges with their ground state (16 atoms, 80 k-points, further k-points of its own for the field's response): 34 s on 16 vCPUs (Intel Xeon).", "Our DFT code, RPA@r²SCAN dielectric matrix at one q-point with its ground state (16 atoms, 3 k-points, 853 empty bands, 150 eV screening cutoff): 14 s on 16 vCPUs (AMD EPYC).", "Our DFT code, DD-RSH-CAM single point (16 atoms, 81 k-points): 90 s on 16 vCPUs (Intel Xeon).", "Our DFT code, DD-RSH-CAM's screened stand-in single point with band energies (16 atoms, 81 k-points, bands at 10 k-points): 2.2 min on 16 vCPUs (AMD EPYC).", "Our DFT code, r²SCAN single point (16 atoms, 48 k-points): 7 s on 4 vCPUs (AMD EPYC).", "Our DFT code, HSE06 single point with band energies (16 atoms, 81 k-points, bands at 10 k-points): 2.4 min on 16 vCPUs (AMD EPYC).", "Our DFT code, r²SCAN single point with band energies (16 atoms, 96 k-points, bands at 4 k-points): 10 s on 4 vCPUs (AMD EPYC).", "Our DFT code, r²SCAN DFPT Γ-point phonons, permittivity and Born charges with their ground state (16 atoms, 80 k-points, further k-points of its own for the field's response): 58 s on 16 vCPUs (Intel Xeon).", "pydefect, finite-size charge corrections, 116 runs: 2 to 5 s each on 4 vCPUs, summing to 4.8 min.", "Its runs, timed or not, include those on the perfect crystal, and the semilocal search for the defect's structures."]}}